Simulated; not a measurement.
{"material": "amorphous SiO₂/largely crystalline HfO₂ with an oxide layer of 75% Ti and 25% In", "family": "dipole layers between amorphous silica and largely crystalline hafnia", "design": {"dopant": "In", "codopant": "Ti", "share": 75}, "added_cations_1e14_per_cm2": {"In": 1.81, "Ti": 5.44}, "method": "Learned potentials made this structure. NEP89 quenched the two films, and PET-MAD relaxed them, and then, with every mass set to 25 u, melted the middle of the stack at 5000 K, held it at 3200 K for 4.5 ps, cooled it to 1400 K in 9 ps and then to 100 K, and relaxed it. r²SCAN at 500 eV (PAW, Γ point, dipole correction) then relaxed it for up to 12 steps, towards 0.12 eV/Å. Atoms tagged 0 stayed where the potentials put them, and those tagged 2 moved as one body. The undoped stacks' and crystalline oxides' values were calculated beforehand in the DFT code, with the same PAW files. A threshold shift is the vacuum step of a blank, which is the same stack with a layer of HfO₂, less this stack's.", "check_against_measurements": "This method missed its check: for six elements, differences between mean shifts were 0.32 V off, where 0.25 was allowed and predicting no change gives 0.44. That supports a large change's direction, and not its size. The other quantities are unchecked. No measured shift was compared for In. Measured with Ti alone, in other stacks: about +0.25 V for 1 nm of its oxide (Maeng et al., Applied Physics Letters 96, 082905, 2010).", "limits": "There is no silicon channel, gate metal or fixed charge, and the layer was put at the interface by hand. The potentials have no explicit long-range electrostatics. PET-MAD's energies favour large dipoles more than r²SCAN's do, so it probably exaggerates differences between layers. The slab's free faces can set its gap. The melt's height is fixed by an assumed volume for each oxide, which the added thickness mostly repeats.", "note": "This is one small glass. Its step scatters from glass to glass by 0.6 to 1.2 V, depending on the layer, so only the mean of many is a prediction. A state's shares are as the DFT code divides it among the atoms, and another division would give other shares.", "zero_of_the_shifts": "The blank only adds HfO₂ to HfO₂, which should shift nothing, yet its vacuum step lies 0.26 ± 0.05 V from that of the stack with no layer, for an unknown cause. So the zero of these shifts is unsure by about that much, and those from the blank were mostly more negative than the measured ones. This layer's mean shift is negative from the blank and positive from the stack with no layer, so the calculation doesn't show which way it moves a threshold.", "threshold_shift_of_all_cells_V": {"mean": -0.133, "standard_error": 0.06, "cells": 127, "mean_from_the_stack_with_no_layer": 0.128}, "r2SCAN": {"vacuum_step_hafnia_less_silica_eV": -1.177, "slab_gap_eV": 2.968, "highest_filled_state_shares": {"Si": 0.0, "O": 0.95, "Hf": 0.05, "Ti": 0.0, "In": 0.0}, "lowest_empty_state_shares": {"Si": 0.0, "O": 0.18, "Hf": 0.02, "Ti": 0.79, "In": 0.02}, "threshold_shift_V": -0.845, "largest_force_left_eV_per_angstrom": 0.111, "dopants": {"In": {"effective_coordination_number": 4.63, "oxygen_bond_angstrom": 2.137, "share_of_its_oxygens_on_Si": 0.6, "share_of_its_oxygens_on_Hf": 0.7}, "Ti": {"effective_coordination_number": 4.03, "oxygen_bond_angstrom": 1.851, "share_of_its_oxygens_on_Si": 0.38, "share_of_its_oxygens_on_Hf": 0.54}}, "Si_O_Si_bridges": 39, "oxygens_on_one_Si": 18, "O_O_bonds": 0}, "structure_from_the_learned_potentials": {"cell_angstrom": [10.5, 10.5, 29.0], "elements": "Si O O Si O O Si O O O O O O O O O O O Si Si O Si O O O O Si Si O O Si O O Si Si O Si O Si Si O O O O Si Si O O O O O O O Si Si O O O Si Si Si O O Si O O O Si O O O Si O Hf Hf O Hf O O O Hf O O Hf O O O O O O Hf Hf Hf O O O O Hf O Hf Hf O O Hf Hf O O Hf O Hf Hf O Hf O Hf O Hf O O O O O Hf O O Hf O O O Hf O O O O O O O O O O O Hf O Hf O O Ti Ti O O Ti Ti O O Ti O O O O O O O O In Ti In O", "tags": "11011001011100100110111101100100010001010000011110010010001101101000101011122212211221222112121122221112122112222112111122112212112121122122111211111111111111111111111", "positions_angstrom": [[2.963, 8.319, 10.49], [3.394, 6.927, 9.78], [6.627, 9.704, 5.583], [9.292, 4.086, 14.67], [1.423, 5.472, 11.93], [6.718, 4.893, 7.777], [4.509, 2.993, 8.49], [5.89, 2.897, 9.311], [7.6, 8.615, 7.874], [9.112, 3.068, 13.409], [7.154, 7.412, 15.955], [3.032, 7.689, 12.045], [5.556, 5.339, 5.439], [1.045, 4.351, 6.1], [3.905, 9.558, 9.981], [8.348, 3.036, 8.44], [1.243, 9.675, 5.714], [6.016, 6.56, 11.926], [1.103, 1.547, 18.864], [0.204, 8.68, 6.49], [0.466, 7.698, 13.249], [7.199, 10.17, 12.197], [2.329, 2.955, 13.5], [2.5, 6.576, 14.161], [4.457, 6.346, 7.559], [8.155, 0.998, 12.086], [1.717, 6.84, 12.758], [7.862, 9.688, 6.659], [9.864, 2.401, 6.403], [10.094, 5.654, 17.863], [4.021, 10.445, 8.599], [7.293, 3.114, 5.992], [2.915, 6.08, 5.466], [0.738, 2.268, 9.871], [3.371, 5.82, 8.622], [4.822, 3.277, 6.91], [7.117, 3.914, 9.02], [9.291, 9.308, 10.032], [1.555, 5.878, 6.356], [7.427, 6.164, 11.132], [3.652, 4.265, 9.039], [3.831, 10.454, 5.479], [1.917, 5.953, 7.937], [3.85, 1.557, 8.689], [6.113, 4.17, 6.438], [9.483, 1.893, 12.312], [7.575, 7.21, 9.912], [0.325, 4.591, 14.843], [3.178, 10.326, 12.879], [1.891, 1.73, 6.332], [5.171, 9.845, 7.618], [0.661, 0.675, 9.53], [8.015, 0.734, 7.148], [0.844, 2.901, 6.836], [4.512, 10.286, 13.799], [9.223, 9.119, 5.982], [2.683, 10.059, 7.764], [0.941, 3.118, 8.45], [0.3, 9.592, 9.544], [7.813, 8.75, 9.565], [2.395, 0.167, 6.277], [5.186, 5.942, 14.546], [7.803, 9.061, 13.197], [8.362, 2.306, 6.969], [1.414, 8.768, 10.4], [4.749, 7.971, 5.56], [0.517, 7.113, 6.098], [4.431, 6.442, 5.945], [6.904, 9.651, 10.627], [0.293, 8.938, 8.097], [9.982, 2.57, 10.884], [5.069, 9.499, 6.019], [7.669, 5.385, 17.553], [9.039, 3.818, 18.154], [8.982, 0.261, 17.951], [3.754, 9.117, 21.741], [4.872, 7.369, 22.03], [6.237, 0.366, 23.502], [5.162, 0.254, 19.867], [3.753, 5.622, 21.742], [4.869, 0.368, 22.027], [10.265, 2.023, 18.037], [4.989, 8.885, 14.558], [7.535, 9.111, 23.131], [3.754, 2.12, 21.74], [0.013, 7.366, 19.945], [9.005, 5.615, 21.742], [6.281, 2.112, 21.544], [8.679, 0.362, 23.553], [4.037, 4.789, 12.211], [3.708, 7.171, 18.089], [2.287, 9.116, 23.135], [0.83, 5.609, 19.457], [3.43, 3.87, 23.554], [8.798, 0.633, 16.015], [2.025, 0.282, 18.251], [8.679, 3.86, 23.552], [4.869, 3.87, 22.028], [8.684, 7.364, 23.559], [7.532, 2.111, 23.128], [1.756, 0.658, 14.056], [2.722, 5.508, 18.87], [2.119, 2.787, 18.982], [2.284, 2.118, 23.13], [6.393, 9.118, 19.394], [0.988, 3.868, 23.504], [9.006, 9.111, 21.741], [1.0, 9.087, 19.421], [2.682, 8.197, 19.359], [10.123, 7.363, 22.033], [10.119, 3.863, 22.028], [1.035, 9.106, 21.55], [7.534, 5.612, 23.131], [0.173, 0.47, 19.83], [8.722, 7.349, 17.405], [3.436, 7.37, 23.561], [6.292, 1.993, 19.445], [7.556, 3.822, 19.556], [4.791, 2.068, 17.967], [7.638, 7.311, 19.263], [6.283, 9.11, 21.547], [6.242, 7.364, 23.504], [3.693, 3.79, 18.236], [5.047, 3.869, 19.857], [6.238, 3.866, 23.502], [2.284, 5.618, 23.134], [9.89, 7.509, 15.661], [1.031, 2.112, 21.546], [7.592, 2.057, 17.802], [6.512, 5.225, 15.8], [6.282, 5.613, 21.546], [2.266, 7.422, 16.752], [1.032, 5.612, 21.548], [10.236, 4.007, 19.863], [6.336, 3.301, 15.518], [3.43, 0.369, 23.552], [9.004, 2.111, 21.738], [10.037, 8.999, 17.987], [0.993, 7.363, 23.509], [0.988, 0.368, 23.503], [7.679, 0.296, 19.574], [6.474, 5.602, 19.355], [5.148, 7.328, 19.788], [10.12, 0.362, 22.029], [8.912, 3.327, 16.066], [8.234, 5.34, 14.645], [1.244, 7.761, 15.281], [6.153, 9.026, 16.022], [7.516, 9.221, 17.59], [1.392, 1.91, 15.666], [7.409, 1.829, 15.971], [1.818, 3.542, 15.201], [0.199, 0.997, 12.892], [5.79, 0.226, 12.884], [4.56, 6.357, 12.964], [3.8, 0.695, 15.039], [2.061, 2.712, 10.717], [1.432, 9.511, 15.117], [8.664, 6.204, 12.114], [6.212, 0.348, 15.955], [5.124, 5.544, 17.687], [7.377, 4.711, 10.382], [3.064, 4.065, 16.376], [8.872, 7.385, 13.738], [2.46, 3.952, 11.975], [3.835, 0.443, 17.097], [4.888, 8.953, 17.504]]}, "structure_after_r2SCAN": {"cell_angstrom": [10.5, 10.5, 29.0], "elements": "Si O O Si O O Si O O O O O O O O O O O Si Si O Si O O O O Si Si O O Si O O Si Si O Si O Si Si O O O O Si Si O O O O O O O Si Si O O O Si Si Si O O Si O O O Si O O O Si O Hf Hf O Hf O O O Hf O O Hf O O O O O O Hf Hf Hf O O O O Hf O Hf Hf O O Hf Hf O O Hf O Hf Hf O Hf O Hf O Hf O O O O O Hf O O Hf O O O Hf O O O O O O O O O O O Hf O Hf O O Ti Ti O O Ti Ti O O Ti O O O O O O O O In Ti In O", "tags": "11011001011100100110111101100100010001010000011110010010001101101000101011122212211221222112121122221112122112222112111122112212112121122122111211111111111111111111111", "positions_angstrom": [[3.037, 8.336, 10.469], [3.428, 6.946, 9.745], [6.627, 9.704, 5.583], [9.567, 4.037, 14.402], [1.65, 5.404, 11.722], [6.718, 4.893, 7.777], [4.509, 2.993, 8.49], [5.884, 2.907, 9.319], [7.6, 8.615, 7.874], [9.194, 2.913, 13.286], [7.528, 7.292, 15.629], [3.187, 7.692, 11.991], [5.556, 5.339, 5.439], [1.045, 4.351, 6.1], [3.969, 9.573, 9.974], [8.348, 3.036, 8.44], [1.243, 9.675, 5.714], [6.239, 6.619, 11.915], [1.467, 1.49, 18.576], [0.204, 8.68, 6.49], [0.669, 7.621, 13.082], [7.296, 10.073, 12.217], [2.672, 2.924, 13.281], [2.707, 6.447, 13.992], [4.457, 6.346, 7.559], [8.361, 0.785, 12.045], [1.903, 6.743, 12.604], [7.862, 9.688, 6.659], [9.864, 2.401, 6.403], [10.498, 5.524, 17.522], [4.021, 10.445, 8.599], [7.293, 3.114, 5.992], [2.915, 6.08, 5.466], [0.812, 2.22, 9.83], [3.371, 5.82, 8.622], [4.822, 3.277, 6.91], [7.117, 3.914, 9.02], [9.342, 9.23, 10.044], [1.555, 5.878, 6.356], [7.564, 6.149, 11.046], [3.652, 4.265, 9.039], [3.831, 10.454, 5.479], [1.917, 5.953, 7.937], [3.85, 1.557, 8.689], [6.113, 4.17, 6.438], [9.635, 1.763, 12.214], [7.64, 7.101, 9.75], [0.592, 4.562, 14.403], [3.325, 10.335, 12.746], [1.891, 1.73, 6.332], [5.171, 9.845, 7.618], [0.698, 0.633, 9.494], [8.015, 0.734, 7.148], [0.844, 2.901, 6.836], [4.645, 10.256, 13.673], [9.223, 9.119, 5.982], [2.683, 10.059, 7.764], [0.941, 3.118, 8.45], [0.344, 9.558, 9.549], [7.878, 8.663, 9.542], [2.395, 0.167, 6.277], [5.366, 5.901, 14.463], [7.766, 9.025, 13.431], [8.362, 2.306, 6.969], [1.482, 8.755, 10.384], [4.749, 7.971, 5.56], [0.517, 7.113, 6.098], [4.431, 6.442, 5.945], [6.992, 9.446, 10.711], [0.293, 8.938, 8.097], [10.045, 2.514, 10.815], [5.069, 9.499, 6.019], [8.046, 5.318, 17.274], [9.424, 3.722, 17.856], [9.361, 0.164, 17.593], [4.171, 9.013, 21.376], [5.289, 7.264, 21.665], [6.654, 0.262, 23.138], [5.512, 0.152, 19.441], [4.17, 5.518, 21.377], [5.286, 0.263, 21.663], [10.619, 1.936, 17.751], [5.132, 8.796, 14.306], [7.952, 9.007, 22.766], [4.171, 2.015, 21.375], [0.472, 7.258, 19.57], [9.422, 5.51, 21.377], [6.698, 2.007, 21.179], [9.096, 0.257, 23.188], [4.278, 4.838, 12.042], [4.124, 7.133, 17.741], [2.704, 9.012, 22.77], [1.245, 5.492, 19.094], [3.847, 3.765, 23.189], [9.225, 0.592, 15.65], [2.389, 0.245, 17.951], [9.096, 3.756, 23.187], [5.286, 3.766, 21.663], [9.101, 7.259, 23.194], [7.949, 2.007, 22.764], [1.943, 0.654, 13.959], [3.155, 5.479, 18.569], [2.47, 2.756, 18.647], [2.701, 2.014, 22.765], [6.783, 9.018, 18.988], [1.405, 3.764, 23.139], [9.423, 9.007, 21.376], [1.425, 9.013, 19.069], [3.192, 8.299, 18.955], [10.54, 7.259, 21.668], [10.536, 3.759, 21.664], [1.452, 9.002, 21.186], [7.951, 5.508, 22.766], [0.543, 0.364, 19.499], [9.086, 7.261, 17.155], [3.853, 7.266, 23.196], [6.684, 1.913, 19.075], [7.93, 3.703, 19.227], [5.185, 2.03, 17.619], [8.016, 7.251, 18.971], [6.7, 9.005, 21.182], [6.659, 7.259, 23.139], [4.061, 3.725, 17.899], [5.435, 3.793, 19.511], [6.655, 3.762, 23.137], [2.701, 5.514, 22.769], [10.199, 7.416, 15.44], [1.448, 2.007, 21.181], [7.959, 1.931, 17.438], [6.807, 5.145, 15.564], [6.699, 5.509, 21.181], [2.545, 7.368, 16.534], [1.449, 5.508, 21.183], [10.635, 3.906, 19.53], [6.706, 3.235, 15.208], [3.847, 0.265, 23.188], [9.421, 2.006, 21.373], [10.421, 8.914, 17.675], [1.41, 7.258, 23.144], [1.405, 0.264, 23.139], [8.045, 0.189, 19.21], [6.845, 5.499, 19.033], [5.533, 7.212, 19.433], [10.537, 0.258, 21.664], [9.295, 3.301, 15.817], [8.506, 5.27, 14.357], [1.513, 7.72, 15.093], [6.649, 8.966, 15.434], [7.925, 9.133, 17.185], [1.614, 2.013, 15.448], [7.812, 1.766, 15.597], [2.115, 3.599, 14.923], [0.404, 0.938, 12.76], [5.911, 0.247, 12.768], [4.745, 6.369, 12.898], [4.011, 0.601, 14.962], [2.164, 2.61, 10.635], [1.629, 9.477, 14.949], [8.891, 6.31, 11.89], [6.621, 0.284, 15.542], [5.512, 5.434, 17.361], [7.418, 4.661, 10.402], [3.388, 4.098, 16.082], [9.079, 7.315, 13.617], [2.735, 3.92, 11.762], [4.306, 0.247, 17.009], [5.366, 8.838, 17.131]]}, "run_times": ["melt and quench of 2 cells with the learned potential PET-MAD, 64 runs (167 atoms): 2,274 to 6,223 s each on 4 vCPUs (AMD EPYC, Intel Xeon).", "r²SCAN relaxation, 128 runs (167 atoms): 106 to 886 s each on 16 vCPUs (AMD EPYC, Intel Xeon).", "HSE06 single point, 4 runs (167 atoms): 436 to 831 s each on 16 vCPUs (AMD EPYC, Intel Xeon)."]}